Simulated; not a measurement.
{"formula": "K2Cm2Ti3O10", "space_group": "I4/mmm", "property": "refractive index and optical absorption", "method": {"name": "r²SCAN by independent particles, moved to HSE06's gap, without excitons, local fields, phonons or spin–orbit coupling", "program": "dft", "known_error": "We have no test on magnets, and in our tests on 54 other crystals with direct gaps over 1.2 eV, it missed the refractive index measured below the gap by 3% on average."}, "notes": ["In a magnet one shift for all transitions is crude, and those within an ion's own shell, which colour many such crystals, are missing. If p, d or f levels of Cm form a band edge, spin–orbit coupling mixes them, which can brighten a weak or forbidden transition, though not one that parity forbids, and can shrink the spread between polarisations. r²SCAN misplaces the f levels of Cm, so the transitions from or to them are unreliable.", "Spin–orbit coupling, which is left out, narrows the band gap by an estimated 0.21 eV, and may move the onsets by as much.", "The onsets share the error of HSE06's gap. We have no test on such magnets, and in our tests on four magnetic dioxides of actinides HSE06 missed the measured gap by 0.3 eV on average.", "The remaining notes are on the crystal's structure and ground state.", "Nearly all the compounds of Cm from which the hull is built are copies of like elements' compounds, so a missing competing phase is likelier than usual.", "The gap in r²SCAN is typically 20 to 30% too narrow, by our tests.", "With spin–orbit coupling a gap in r²SCAN is usually too narrow, so it needn't be nearer the real one than the gap without.", "r²SCAN can choose the wrong magnetic order, or give one to a crystal that really has none."], "caution": "The crystal's structure or ground state is in some doubt; see the notes after the results.", "structure": {"cell": {"a": 3.856, "c": 29.533}, "sites": [["K", "4e", 0, 0, 0.2921], ["Cm", "4e", 0, 0, 0.4281], ["Ti", "2a", 0, 0, 0], ["Ti", "4e", 0, 0, 0.1394], ["O", "4c", 0, 0.5, 0], ["O", "4e", 0, 0, 0.0646], ["O", "4e", 0, 0, 0.1986], ["O", "8g", 0, 0.5, 0.1257]], "relaxed_in": "r²SCAN", "starting_structure": "a guess, made by putting other elements into another crystal's structure, with its cell estimated from like compounds, by learned potentials and a fit to DFT's volumes"}, "values": {"refractive_index_at_long_wavelengths": 2.14, "electronic_permittivity": 4.56, "refractive_index_at_589_nm": 2.2, "refractive_index_at_589_nm_by_polarisation": {"across c": 2.18, "along c": 2.22}, "birefringence_at_long_wavelengths": 0.045, "birefringence_at_589_nm": 0.042, "abbe_number": 26, "onset_of_direct_absorption_at_1_per_μm_eV": 4.02, "onset_above_band_gap_eV": 0.56, "onset_of_direct_absorption_at_10_per_μm_eV": 4.77, "direct_absorption_at_589_nm_per_μm": 0, "efficiency_of_an_ideal_solar_cell_0.5_μm_thick_by_direct_absorption_percent": 0.3}, "ground_state": {"method": "r²SCAN", "program": "dft", "energy_above_hull_meV_per_atom": 15, "magnetic_order": "antiferromagnetic"}, "notes_on_the_results": {"notes": ["Every transition is moved up by 1.15 eV, which makes the least direct gap 3.46 eV, as in HSE06. That is also its band gap.", "The transition across r²SCAN's least direct gap is forbidden or nearly so: its Kane energy 2|p|²/m is under 0.01 eV. The first transition at that point whose mean Kane energy is 1 eV or more lies 0.59 eV higher.", "Direct absorption that is under 1 per μm, but can still matter in a thick piece, begins at the least direct gap of 3.46 eV.", "Some polarisation reaches 1 per μm at 3.94 eV, and at 4.83 eV all of them do, a spread of 0.89 eV. By axis, it is first reached at 3.94 eV across c and 4.83 eV along c.", "Up to 10 eV, the mean ε₂, smoothed by 0.1 eV, has peaks of 4.6 at 6.1 eV, 5.9 at 7.4 eV and 5.6 at 8.0 eV.", "The remaining notes are on the crystal's structure and ground state.", "The ground state's band edges weren't searched for again with spin–orbit coupling, so its gap with that may be too wide."]}, "run_times": {"this_property": ["HSE06 single point with band energies (34 atoms, 20 k-points, bands at 4 k-points, spin-polarised): 7.8 min on 16 vCPUs (Intel Xeon).", "r²SCAN single point with independent-particle optics, 2 runs (34 atoms, 100 k-points, spin-polarised): 49 s (1 k-point for the optics, 126 empty bands) and 11 min (175 empty bands, k·p interpolation between the k-points) on 16 vCPUs.", "Together these used 5.3 vCPU-hours."]}}